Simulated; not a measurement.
{"formula": "La6CoGa2", "space_group": "P-62m", "property": "electric field gradients and quadrupole couplings", "method": {"name": "r²SCAN", "program": "dft", "known_error": "In our tests on 74 crystals, 83 quadrupole couplings of various elements lay typically 10% from the measured ones, and within 25% four times in five, though small ones can be far off."}, "notes": ["The gradients are for atoms at rest. Vzz is the tensor's principal value of largest size. A coupling is the size of eQVzz/h, for the isotope's tabulated quadrupole moment Q (Stone, IAEA, INDC(NDS)-0833, 2021). A site's number counts its element's sites in the structure's order.", "The remaining notes are on the crystal's structure and ground state.", "r²SCAN puts the magnetic metals Cr, Fe and Co too low in energy beside many of their compounds, so one that has been made can seem unstable, most of all where that element is among its competing phases."], "caution": "Some of these results are doubtful; see the notes after them.", "structure": {"cell": {"a": 8.661, "c": 3.944}, "sites": [["La", "3f", 0.4129, 0, 0], ["La", "3g", 0.7695, 0, 0.5], ["Co", "1a", 0, 0, 0], ["Ga", "2d", "1/3", "2/3", 0.5]], "relaxed_in": "r²SCAN", "starting_structure": "a calculated one from the Alexandria database"}, "values": {"sites": {"La1": {"Vzz_1e21_V_per_m2": 12.9, "asymmetry": 0.58, "isotope": "139La", "quadrupole_coupling_size_MHz": 64.4, "highest_NQR_line_MHz": 13.3}, "La2": {"Vzz_1e21_V_per_m2": 0.47, "asymmetry": 0.61, "isotope": "139La", "quadrupole_coupling_size_MHz": 2.33, "highest_NQR_line_MHz": 0.48}, "Co": {"Vzz_1e21_V_per_m2": 6.14, "asymmetry": 0.0, "isotope": "59Co", "quadrupole_coupling_size_MHz": 62.3, "highest_NQR_line_MHz": 13.4}, "Ga": {"Vzz_1e21_V_per_m2": 6.59, "asymmetry": 0.0, "Vzz_axis": "along c", "isotope": "69Ga", "quadrupole_coupling_size_MHz": 27.3, "highest_NQR_line_MHz": 13.6}}}, "ground_state": {"method": "r²SCAN", "program": "dft", "energy_above_hull_meV_per_atom": 67, "magnetic_order": "none"}, "notes_on_the_results": {"notes": ["By Löwdin's projections, Ga's p orbital along the axis of Vzz holds 0.68 electrons, and the two across it 0.80 each on average. These counts move charge from anions to cations, so they compare only between sites with like neighbours, and to about 0.03 electron. In our tests an imbalance of under 0.2 electron followed the gradient poorly.", "At La1, La2 and Co, a coarser mesh of k-points may change the gradient by up to a quarter, or by 0.04 × 10²¹ V/m² where it is small."]}, "run_times": {"this_property": ["r²SCAN single point with electric field gradients (9 atoms, 2,100 k-points): 37 s on 16 vCPUs (AMD EPYC).", "r²SCAN single point with electric field gradients (9 atoms, 1,024 k-points): 46 s on 4 vCPUs (AMD EPYC).", "r²SCAN single point (9 atoms, 648 k-points): 84 s on 4 vCPUs (AMD EPYC).", "Together these used 19 vCPU-minutes."]}}